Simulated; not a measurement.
{"formula": "TlCrMoF6", "space_group": "C2/c", "property": "altermagnetism and spin splitting", "method": {"name": "r²SCAN+U (U = 1 eV on Cr and 2.7 eV on Mo)", "program": "dft", "known_error": "Its classing of a given order agreed with a second analysis for all 137 antiferromagnets in our tests, so it is as sure as the calculated order and structure."}, "notes": ["In the calculated order, spins are opposed in all of the Cr–Mo pairs at 3.16 Å and in none at 3.31 Å. The real crystal's pattern can be another.", "The values leave out spin–orbit coupling.", "The remaining notes are on the crystal's structure and ground state.", "The gap in r²SCAN+U may be too narrow, but a U on Mo or W can also open a gap in a crystal that is really a metal.", "r²SCAN+U can choose the wrong magnetic order, or give one to a crystal that really has none.", "With a U, an order of the d orbitals can distort a crystal far more than it really does."], "caution": "The crystal's structure or ground state is in some doubt; see the notes after the results.", "structure": {"cell": {"a": 5.827, "b": 9.451, "c": 11.821, "beta": 91.63}, "sites": [["Tl", "4a", 0, 0, 0], ["Cr", "4e", 0, 0.3235, 0.25], ["Mo", "4e", 0, 0.6583, 0.25], ["F", "8f", 0.1319, 0.4845, 0.3425], ["F", "8f", 0.1566, 0.1945, 0.8506], ["F", "8f", 0.1879, 0.1741, 0.332]], "relaxed_in": "r²SCAN+U (U = 1 eV on Cr and 2.7 eV on Mo)", "starting_structure": "a calculated one from the Alexandria database"}, "values": {"is_altermagnet": false, "largest_spin_moment_within_a_sphere_μB": 3.16}, "ground_state": {"method": "r²SCAN+U", "program": "dft", "energy_above_hull_meV_per_atom": 104, "magnetic_order": "antiferromagnetic"}, "notes_on_the_results": {"notes": ["It isn't an altermagnet, since a translation takes one spin's atoms to the other's, which makes the two spins' bands the same at every k-point. None of the orders that were searched is one.", "The remaining notes are on the crystal's structure and ground state.", "The crystal's relaxation began in space group P-31c with 18 atoms in the primitive cell, and didn't keep that symmetry.", "The lowest calculated mixture of competing phases rests on the fitted energy of Mo, with which that metal's compounds are usually off by 0.1 eV for each of its atoms, and seldom by over 0.3. Alloys and other metal-rich compounds of Mo are left out in r²SCAN+U, and one of them might lower the mixture."]}}